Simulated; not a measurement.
{"formula": "Sr2YBiO6", "space_group": "R-3", "property": "refractive index and optical absorption", "method": {"name": "r²SCAN by independent particles, moved to HSE06's gap, without excitons, local fields, phonons or spin–orbit coupling", "program": "dft", "known_error": "In our tests on 54 crystals with direct gaps over 1.2 eV, it missed the refractive index measured below the gap by 3% on average, while Abbe numbers were about a quarter too high, and absorption near the edge was often only half the measured."}, "notes": ["If p, d or f levels of Bi form a band edge, spin–orbit coupling mixes them, which can brighten a weak or forbidden transition, though not one that parity forbids.", "The onsets share the error of HSE06's gap. In our tests on 150 semiconductors to which it gave 1 to 4 eV, HSE06 missed the measured gap by 0.3 eV on average, and was up to about 1 eV too narrow in ionic ones.", "Coordinates of k are in the reciprocal axes of the conventional cell.", "The remaining notes are on the crystal's structure and ground state.", "The gap in r²SCAN is typically 20 to 30% too narrow, by our tests."], "structure": {"cell": {"a": 5.992, "c": 14.419}, "sites": [["Sr", "6c", 0, 0, 0.2566], ["Y", "3a", 0, 0, 0], ["Bi", "3b", 0, 0, 0.5], ["O", "18f", 0.0164, 0.426, 0.2501]], "relaxed_in": "r²SCAN", "starting_structure": "a calculated one from the Open Quantum Materials Database"}, "values": {"refractive_index_at_long_wavelengths": 1.96, "electronic_permittivity": 3.86, "refractive_index_at_589_nm": 2.01, "refractive_index_at_589_nm_by_polarisation": {"across c": 2.02, "along c": 2.0}, "birefringence_at_long_wavelengths": 0.026, "birefringence_at_589_nm": 0.025, "abbe_number": 27, "onset_of_direct_absorption_at_1_per_μm_eV": 4.26, "onset_above_band_gap_eV": 0.29, "onset_of_direct_absorption_at_10_per_μm_eV": 4.55, "direct_absorption_at_589_nm_per_μm": 0, "efficiency_of_an_ideal_solar_cell_0.5_μm_thick_by_direct_absorption_percent": 0.0}, "ground_state": {"method": "r²SCAN", "program": "dft", "energy_above_hull_meV_per_atom": 16, "magnetic_order": "none"}, "notes_on_the_results": {"notes": ["Every transition is moved up by 1.06 eV, which makes the least direct gap 4.04 eV, as in HSE06. The band gap in HSE06 is 3.97 eV, and without phonons nothing is absorbed between the two.", "The transition across r²SCAN's least direct gap, at the zone-boundary point k = (0, 0.5, 1), is forbidden or nearly so: its Kane energy 2|p|²/m is under 0.01 eV. The first transition at that point whose mean Kane energy is 1 eV or more lies 2.89 eV higher.", "The polarisations' onsets lie close together: their spread, from where one reaches 1 per μm to where all do, is 0.02 eV.", "Up to 11 eV, the mean ε₂, smoothed by 0.1 eV, has peaks of 4.4 at 5.0 eV, 6.7 at 8.3 eV and 6.0 at 9.0 eV.", "The remaining notes are on the crystal's structure and ground state.", "The crystal lies 16 meV per atom above another structure of this formula, one built by analogy with a form of Sr₂DyBiO₆, in space group P2_1/c."]}, "run_times": {"this_property": ["HSE06 single point with band energies (10 atoms, 4×4×4 k-mesh, bands at 1 k-point): 28 s on 16 vCPUs (AMD EPYC).", "r²SCAN single point with independent-particle optics, 2 runs (10 atoms, 5×5×5 k-mesh): 11 s (1 k-point for the optics, 32 empty bands) and 4.1 min (47 empty bands, k·p interpolation between the k-points) on 4 vCPUs (AMD EPYC).", "Together these used 25 vCPU-minutes."]}}